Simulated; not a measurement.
{"formula": "BaPt5Ga2", "space_group": "Immm", "property": "plasma frequency and Fermi velocity", "method": {"name": "r²SCAN", "program": "The DFT code and BoltzTraP2 26.3.1", "known_error": "In our tests on 28 metals, its plasma frequencies missed the measured ones by 13% in the median and were mostly too high, most of all in the magnets Fe and FeSn, at 1.7 and 2.6 times the measured."}, "notes": ["BoltzTraP2 interpolated the bands from 244 irreducible k-points. The sums over the Fermi surface are at 300 K, without spin–orbit coupling. The plasma frequency is Drude's, unscreened. All electrons are taken to have one mean free path λ, which isn't calculated. Correlations that make electrons heavier are left out."], "values": {"plasma_frequency_eV": 4.2, "rms_fermi_velocity_1e5_m_per_s": 6.52, "resistivity_times_mean_free_path_1e-16_ohm_m2": 19.6, "lowest_plasma_frequency_eV": 3.55, "highest_plasma_frequency_eV": 4.53, "resistivity_times_mean_free_path_along_best_axis_1e-16_ohm_m2": 17.3, "resistivity_times_mean_free_path_along_worst_axis_1e-16_ohm_m2": 24.9}, "structure": {"cell": {"a": 4.015, "b": 7.209, "c": 10.157}, "sites": [["Ba", "2a", 0, 0, 0], ["Pt", "2d", 0.5, 0, 0.5], ["Pt", "8l", 0, 0.1927, 0.3507], ["Ga", "4j", 0.5, 0, 0.2597]], "relaxed_in": "r²SCAN", "starting_structure": "a calculated one from the Alexandria database"}, "ground_state": {"method": "r²SCAN", "program": "dft", "energy_above_hull_meV_per_atom": 53, "magnetic_order": "none"}, "notes_on_the_results": {"notes": ["The plasma frequency is 4.53 eV along b, 4.44 along a and 3.55 along c, with a root mean square of 4.20. On their own k-mesh, these sums have 0.29 states per eV and atom at the Fermi level.", "The resistivity times λ is 17.3 × 10⁻¹⁶ Ω m² along b, 18.3 along a and 24.9 along c, with a harmonic mean of 19.6."]}, "run_times": {"this_property": ["r²SCAN single point with band energies (8 atoms, 288 k-points, bands at 98 k-points): 26 s on 4 vCPUs (AMD EPYC).", "r²SCAN single point with band energies, 2 runs (8 atoms, 288 k-points): 15 s (bands at 320 k-points) and 16 s (bands at 244 k-points) on 16 vCPUs (AMD EPYC).", "BoltzTraP2, band interpolation and Boltzmann transport, 2 runs (8 atoms): 8 s (4 bands, 98 irreducible k-points) and 9 s (5 bands, 244 irreducible k-points) on 4 vCPUs (AMD EPYC).", "Together these used 11 vCPU-minutes."]}}